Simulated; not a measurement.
{"formula": "Ti5VRh4", "space_group": "P4/mmm", "property": "altermagnetism and spin splitting", "method": {"name": "r²SCAN", "program": "dft", "known_error": "Its classing of a given order agreed with a second analysis for all 137 antiferromagnets in our tests, so it is as sure as the calculated order and structure."}, "notes": ["In the calculated order, spins are opposed in half of the V–V pairs at 3.12 Å and in half at 4.41 Å. The real crystal's pattern can be another.", "The remaining notes are on the crystal's structure and ground state.", "r²SCAN can give a metal moments that are too large, or that the real one lacks, and can choose the wrong order."], "caution": "The crystal's structure or ground state is in some doubt; see the notes after the results.", "values": {"is_altermagnet": false, "largest_spin_moment_within_a_sphere_μB": 1.32}, "structure": {"cell": {"a": 3.118, "c": 15.248}, "sites": [["Ti", "1a", 0, 0, 0], ["Ti", "2g", 0, 0, 0.1986], ["Ti", "2g", 0, 0, 0.3998], ["V", "1d", 0.5, 0.5, 0.5], ["Rh", "2h", 0.5, 0.5, 0.099], ["Rh", "2h", 0.5, 0.5, 0.2947]], "relaxed_in": "r²SCAN", "starting_structure": "a calculated one from the Alexandria database"}, "ground_state": {"method": "r²SCAN", "program": "dft", "energy_above_hull_meV_per_atom": 40, "magnetic_order": "antiferromagnetic"}, "notes_on_the_results": {"notes": ["It isn't an altermagnet, since a translation takes one spin's atoms to the other's, which makes the two spins' bands the same at every k-point. None of the orders that were searched is one.", "The remaining notes are on the crystal's structure and ground state.", "In its magnetic order, a distortion shifts atoms by up to 0.04 Å, which is averaged out in the structure that is given."]}}